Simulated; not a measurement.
{"formula": "V11Cr", "space_group": "Cmmm", "property": "electric field gradients and quadrupole couplings", "method": {"name": "r²SCAN", "program": "dft", "known_error": "In our tests on 74 crystals, none a known magnet or with a U, 83 quadrupole couplings lay typically 10% from the measured ones, but small ones can be far off, and in four salts with nearly degenerate d orbitals Fe's Mössbauer splittings were mostly 1.6 to 3 times too large."}, "notes": ["The gradients are for atoms at rest. Vzz is the tensor's principal value of largest size. A coupling is the size of eQVzz/h, for the isotope's tabulated quadrupole moment Q (Stone, IAEA, INDC(NDS)-0833, 2021). A site's number counts its element's sites in the structure's order.", "The gradients are those of the magnetic state, whose order, uneven filling of the orbitals or slight distortion can give a site a gradient or an asymmetry that the structure's symmetry forbids. Where it makes a site's atoms differ, the largest is given. An NQR line leaves out the hyperfine field of that order, which would split it.", "The remaining notes are on the crystal's structure and ground state.", "r²SCAN puts the magnetic metals Cr, Fe and Co too low in energy beside many of their compounds, so one that has been made can seem unstable, most of all where that element is among its competing phases.", "r²SCAN can give a metal moments that are too large, or that the real one lacks, and can choose the wrong order."], "caution": "Some of these results are doubtful; see the notes after them.", "structure": {"cell": {"a": 4.219, "b": 12.65, "c": 5.959}, "sites": [["V", "2a", 0, 0, 0], ["V", "4i", 0, 0.3342, 0], ["V", "4j", 0, 0.3311, 0.5], ["V", "4l", 0, 0.5, 0.2505], ["V", "8n", 0, 0.1663, 0.2514], ["Cr", "2d", 0, 0, 0.5]], "relaxed_in": "r²SCAN", "starting_structure": "a guess, made by putting other elements into another crystal's structure, and relaxing or resizing it with learned potentials"}, "values": {"sites": {"V1": {"Vzz_1e21_V_per_m2": -0.73, "asymmetry": 0.6, "Vzz_axis": "along b", "isotope": "51V", "quadrupole_coupling_size_MHz": 0.917, "highest_NQR_line_MHz": 0.189}, "V2": {"Vzz_1e21_V_per_m2": 0.43, "asymmetry": 0.26, "Vzz_axis": "along a", "isotope": "51V", "quadrupole_coupling_size_MHz": 0.541, "highest_NQR_line_MHz": 0.115}, "V3": {"Vzz_1e21_V_per_m2": -0.08, "asymmetry": 0.39, "Vzz_axis": "along a", "isotope": "51V", "quadrupole_coupling_size_MHz": 0.097, "highest_NQR_line_MHz": 0.02}, "V4": {"Vzz_1e21_V_per_m2": -0.28, "asymmetry": 0.78, "Vzz_axis": "along b", "isotope": "51V", "quadrupole_coupling_size_MHz": 0.347, "highest_NQR_line_MHz": 0.069}, "V5": {"Vzz_1e21_V_per_m2": 0.28, "asymmetry": 0.73, "Vzz_axis": "along a", "isotope": "51V", "quadrupole_coupling_size_MHz": 0.354, "highest_NQR_line_MHz": 0.072}, "Cr": {"Vzz_1e21_V_per_m2": -0.23, "asymmetry": 0.99, "isotope": "53Cr", "quadrupole_coupling_size_MHz": 0.85, "highest_NQR_line_MHz": 0.49}}}, "ground_state": {"method": "r²SCAN", "program": "dft", "energy_above_hull_meV_per_atom": 5, "magnetic_order": "antiferromagnetic", "kind_of_order_is_decided_in_this_method": false}, "notes_on_the_results": {"notes": ["At V2, a coarser mesh of k-points changes the gradient by 8%.", "At V3, a coarser mesh of k-points changes the gradient by 26%.", "At V5, a coarser mesh of k-points changes the gradient by 10%.", "By Löwdin's projections, V1's d orbitals hold 4.04 electrons, and dxy + dx²−y² − (dxz + dyz)/2 − dz² is −0.02, with z along the axis of Vzz; V2's d orbitals hold 4.04 electrons, and dxy + dx²−y² − (dxz + dyz)/2 − dz² is +0.01, with z along the axis of Vzz; V5's d orbitals hold 4.02 electrons, and dxy + dx²−y² − (dxz + dyz)/2 − dz² is 0.00, with z along the axis of Vzz. These counts move charge from anions to cations, so they compare only between sites with like neighbours, and to about 0.03 electron. A positive imbalance makes Vzz more positive, but uneven p orbitals, which aren't counted, often outweigh it.", "At Cr, a coarser mesh of k-points may change the gradient by up to a quarter, or by 0.04 × 10²¹ V/m² where it is small.", "Where the asymmetry is near 1, Vzz's sign and axis say little.", "The remaining notes are on the crystal's structure and ground state.", "The magnetic order is undecided, since the lowest states are too close to rank with confidence."]}, "run_times": {"this_property": ["r²SCAN single point with electric field gradients, 2 runs (24 atoms, spin-polarised): 67 s (288 k-points) and 2.6 min (640 k-points) on 16 vCPUs (AMD EPYC).", "r²SCAN single point (24 atoms, 288 k-points, spin-polarised): 94 s on 16 vCPUs (AMD EPYC).", "Together these used 84 vCPU-minutes."]}}